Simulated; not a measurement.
{"formula": "FeRh2Pt5", "space_group": "Fmmm", "property": "orbital make-up of the electronic states", "method": {"name": "r²SCAN, with Löwdin's projections of the states", "program": "our DFT code", "known_error": "In our tests on 61 crystals, our DFT code and VASP agreed within 0.05 eV on a centre and 1 point on a share nine times in ten, but another choice of orbitals often changes a share by 10 to 60% of itself, and typically moves a centre by 0.1 eV, or by 0.3 for an early metal's d and 0.7 for a metal's p."}, "notes": ["Our DFT code projects the states on free atoms' orbitals, made orthogonal by Löwdin's method, and our own script averages over energy, so counts and shares are approximate.", "A shell's centre is the mean energy of the middle 80% of its filled states, over all its element's atoms, and its marks are the means around their 10% and 90% points. Its count includes its share of the bonds, so a formally empty shell has one too.", "Energies are from the Fermi level, and states are counted down to −12 eV. A shell may have gaps between its marks, so its centre is a mean and needn't be a level. Weight in a distant band can pull a mark far out, and the centre too.", "Densities of states are of both spins, and are converged to about 5%, except beside narrow peaks and in dips. Those at the Fermi level are averaged over about 0.1 eV, so beside a steep edge they take in its tail.", "The rest of the states lies in shells that aren't named, such as most elements' outer s, or in no orbital, as between the atoms. Most metals' empty p shells aren't projected on, so their neighbours' counts and shares take in part of that weight.", "These states are calculated without spin–orbit coupling, which would split Pt 5d.", "The remaining notes are on the crystal's structure and ground state.", "r²SCAN puts the magnetic metals Cr, Fe and Co too low in energy beside many of their compounds, so one that has been made can seem unstable, most of all where that element is among its competing phases.", "The magnetic orders were compared without spin–orbit coupling, which is strong on Rh, and can change which is lowest.", "r²SCAN can give a metal moments that are too large, or that the real one lacks, and can choose the wrong order."], "values": {"filled_shells": {"Fe 3d": {"electrons_per_atom": 6.4, "centre_eV": -3.77, "lower_mark_eV": -5.8, "upper_mark_eV": -1.0}, "Rh 4d": {"electrons_per_atom": 8.2, "centre_eV": -2.67, "lower_mark_eV": -5.6, "upper_mark_eV": -0.4}, "Pt 5d": {"electrons_per_atom": 8.9, "centre_eV": -3.62, "lower_mark_eV": -6.1, "upper_mark_eV": -0.9}}, "states_at_the_fermi_level_per_eV_per_atom": 0.99, "mean_states_per_eV_per_atom_in_ranges_from_the_fermi_level": {"−1.5 to 0 eV": 1.2, "−0.3 to 0 eV": 1.3, "0 to 0.3 eV": 0.82, "0 to 1.5 eV": 0.83}, "shares_at_the_fermi_level_percent": {"Pt 5d": 52, "Rh 4d": 34, "Fe 3d": 7, "the rest": 6}, "states_at_the_fermi_level_per_eV_per_atom_of_its_element": {"Fe 3d": 0.57, "Rh 4d": 1.36, "Pt 5d": 0.82}}, "structure": {"cell": {"a": 5.476, "b": 7.839, "c": 10.955}, "sites": [["Fe", "4a", 0, 0, 0], ["Rh", "8i", 0, 0, 0.2481], ["Pt", "4b", 0, 0, 0.5], ["Pt", "16j", 0.25, 0.25, 0.1252]], "relaxed_in": "r²SCAN", "starting_structure": "a calculated one from the Alexandria database"}, "ground_state": {"method": "r²SCAN", "program": "our DFT code", "energy_above_hull_meV_per_atom": 38, "magnetic_order": "ferromagnetic"}, "notes_on_the_results": {"notes": ["Within 1.5 eV of the Fermi level the density of states, per eV and atom and averaged over about 0.1 eV, is highest (1.39) at −0.25 eV. Within 1.5 eV of the Fermi level it is lowest (0.55) at the upper end of that range."]}, "run_times": {"this_property": ["Our DFT code, r²SCAN single point with density of states (8 atoms, 9×9×9 k-mesh, 16×16×16 k-mesh for the density of states, spin-polarised): 85 s on 16 vCPUs (AMD EPYC)."]}}